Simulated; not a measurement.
{"formula": "NaH6TeO6F", "space_group": "R3", "property": "infrared spectrum", "method": {"name": "r²SCAN+rVV10, from the harmonic vibrations at Γ and the Born charges, with the response to a field in r²SCAN", "program": "dft", "known_error": "In our tests of r²SCAN on 200 measured infrared and Raman lines of 41 crystals, half of the frequencies were within 1.6% and nine in ten within 7%, soft ones worst, but no intensity was compared with a measurement."}, "notes": ["By symmetry, the optical modes are 14A + 14E, seen in both Raman and infrared spectra.", "Only a few kinds of bond are examined in naming a mode's motion, so it may also stretch others.", "The lines are at their harmonic, transverse frequencies. Stability away from Γ wasn't calculated. Intensities are areas, averaged over directions and for a mole of the formula as it's written. A relative one has the largest as 100. Brackets give the direction of the field that is absorbed. Only the main shares of the kinetic energy are given.", "The values leave out spin–orbit coupling.", "The remaining notes are on the crystal's structure and ground state.", "The gap in r²SCAN+rVV10 is typically 20 to 30% too narrow, by our tests."], "caution": "Some of these results are doubtful; see the notes after them.", "structure": {"cell": {"a": 5.929, "c": 13.414}, "sites": [["Na", "3a", 0, 0, 0], ["H", "9b", 0.016, 0.5404, 0.8991], ["H", "9b", 0.1091, 0.4097, 0.463], ["Te", "3a", 0, 0, 0.3715], ["O", "9b", 0.0208, 0.7391, 0.2938], ["O", "9b", 0.0978, 0.3748, 0.1196], ["F", "3a", 0, 0, 0.8214]], "relaxed_in": "r²SCAN+rVV10", "starting_structure": "a calculated one from the Materials Project"}, "values": {"infrared_active_lines": 28, "strongest_line_cm-1": 2656, "its_intensity_km_per_mol": 9244, "total_intensity_km_per_mol": 20818, "highest_polar_longitudinal_frequency_cm-1": 3365, "lines": [{"frequency_cm-1": 132, "symmetry": "A (∥ c)", "relative_intensity": 0, "raman_active": true, "kinetic_energy": "Na 75%"}, {"frequency_cm-1": 160, "symmetry": "E (⊥ c)", "relative_intensity": 0, "raman_active": true, "kinetic_energy": "O 81%", "motion": "turns H₆TeO₆ groups"}, {"frequency_cm-1": 172, "symmetry": "A (∥ c)", "relative_intensity": 0, "raman_active": true, "kinetic_energy": "F 68%, O 22%"}, {"frequency_cm-1": 189, "symmetry": "E (⊥ c)", "relative_intensity": 0, "raman_active": true, "kinetic_energy": "O 42%, Na 40%"}, {"frequency_cm-1": 206, "symmetry": "A (∥ c)", "relative_intensity": 0, "raman_active": true, "kinetic_energy": "O 69%, F 17%"}, {"frequency_cm-1": 231, "symmetry": "E (⊥ c)", "relative_intensity": 6, "raman_active": true, "kinetic_energy": "F 42%, O 28%, Na 25%"}, {"frequency_cm-1": 251, "symmetry": "E (⊥ c)", "relative_intensity": 1, "raman_active": true, "kinetic_energy": "O 51%, Na 18%", "motion": "bends H₆TeO₆ groups"}, {"frequency_cm-1": 303, "symmetry": "A (∥ c)", "relative_intensity": 2, "raman_active": true, "kinetic_energy": "O 78%, Te 17%", "motion": "bends H₆TeO₆ groups"}, {"frequency_cm-1": 331, "symmetry": "A (∥ c)", "relative_intensity": 0, "raman_active": true, "kinetic_energy": "O 88%", "motion": "bends H₆TeO₆ groups"}, {"frequency_cm-1": 353, "symmetry": "E (⊥ c)", "relative_intensity": 0, "raman_active": true, "kinetic_energy": "O 70%", "motion": "bends H₆TeO₆ groups"}, {"frequency_cm-1": 404, "symmetry": "A (∥ c)", "relative_intensity": 0, "raman_active": true, "kinetic_energy": "O 93%", "motion": "bends H₆TeO₆ groups"}, {"frequency_cm-1": 415, "symmetry": "E (⊥ c)", "relative_intensity": 0, "raman_active": true, "kinetic_energy": "O 87%", "motion": "bends H₆TeO₆ groups"}, {"frequency_cm-1": 634, "symmetry": "E (⊥ c)", "relative_intensity": 0, "raman_active": true, "kinetic_energy": "O 94%", "motion": "stretches Te–O antisymmetrically"}, {"frequency_cm-1": 638, "symmetry": "A (∥ c)", "relative_intensity": 3, "raman_active": true, "kinetic_energy": "O 88%", "motion": "stretches Te–O"}, {"frequency_cm-1": 657, "symmetry": "E (⊥ c)", "relative_intensity": 7, "raman_active": true, "kinetic_energy": "O 71%", "motion": "stretches Te–O antisymmetrically"}, {"frequency_cm-1": 661, "symmetry": "A (∥ c)", "relative_intensity": 0, "raman_active": true, "kinetic_energy": "O 92%", "motion": "stretches Te–O"}, {"frequency_cm-1": 686, "symmetry": "E (⊥ c)", "relative_intensity": 2, "raman_active": true, "kinetic_energy": "H 84%", "motion": "bends H₆TeO₆ groups"}, {"frequency_cm-1": 769, "symmetry": "A (∥ c)", "relative_intensity": 0, "raman_active": true, "kinetic_energy": "H 97%", "motion": "bends H₆TeO₆ groups"}, {"frequency_cm-1": 916, "symmetry": "A (∥ c)", "relative_intensity": 3, "raman_active": true, "kinetic_energy": "H 97%", "motion": "bends H₆TeO₆ groups"}, {"frequency_cm-1": 938, "symmetry": "E (⊥ c)", "relative_intensity": 3, "raman_active": true, "kinetic_energy": "H 97%", "motion": "bends H₆TeO₆ groups"}, {"frequency_cm-1": 1169, "symmetry": "E (⊥ c)", "relative_intensity": 1, "raman_active": true, "kinetic_energy": "H 95%", "motion": "bends H₆TeO₆ groups"}, {"frequency_cm-1": 1186, "symmetry": "A (∥ c)", "relative_intensity": 0, "raman_active": true, "kinetic_energy": "H 94%", "motion": "bends H₆TeO₆ groups"}, {"frequency_cm-1": 1249, "symmetry": "A (∥ c)", "relative_intensity": 2, "raman_active": true, "kinetic_energy": "H 95%", "motion": "bends H₆TeO₆ groups"}, {"frequency_cm-1": 1284, "symmetry": "E (⊥ c)", "relative_intensity": 5, "raman_active": true, "kinetic_energy": "H 95%", "motion": "bends H₆TeO₆ groups"}, {"frequency_cm-1": 2656, "symmetry": "E (⊥ c)", "relative_intensity": 100, "raman_active": true, "kinetic_energy": "H 93%", "motion": "stretches O–H"}, {"frequency_cm-1": 3002, "symmetry": "A (∥ c)", "relative_intensity": 1, "raman_active": true, "kinetic_energy": "H 94%", "motion": "stretches O–H"}, {"frequency_cm-1": 3239, "symmetry": "A (∥ c)", "relative_intensity": 62, "raman_active": true, "kinetic_energy": "H 94%", "motion": "stretches O–H"}, {"frequency_cm-1": 3247, "symmetry": "E (⊥ c)", "relative_intensity": 19, "raman_active": true, "kinetic_energy": "H 94%", "motion": "stretches O–H"}]}, "ground_state": {"method": "r²SCAN+rVV10", "program": "dft", "energy_above_hull_meV_per_atom": 0, "magnetic_order": "none"}, "notes_on_the_results": {"notes": ["The Born charges, as means over directions and each element's atoms, are 1.10 for Na, 0.74 for H, 4.59 for Te, −1.46 for O and −1.37 for F. A line's dipole needn't follow from the mean Born charges, since their principal values run from 0.24 to 1.77 for H, from −2.12 to −0.98 for O and from −1.67 to −0.77 for F.", "A proton lies in a short hydrogen bond, which harmonic vibrations describe poorly."]}, "run_times": {"this_property": ["r²SCAN+rVV10 finite-difference Γ-point phonons with their ground state (15 atoms, 4×4×4 k-mesh): 75 s on 16 vCPUs (AMD EPYC).", "r²SCAN DFPT permittivity and Born charges with their ground state (15 atoms, 4×4×4 k-mesh, further k-points of its own for the field's response): 8 s on 16 vCPUs (AMD EPYC).", "Together these used 22 vCPU-minutes."]}}